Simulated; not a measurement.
{"formula": "K2B2S7", "space_group": "C2/c", "property": "refractive index and optical absorption", "method": {"name": "r²SCAN by independent particles, moved to HSE06's gap, without excitons, local fields, phonons or spin–orbit coupling", "program": "dft", "known_error": "In our tests on 54 crystals with direct gaps over 1.2 eV, it missed the refractive index measured below the gap by 3% on average, while Abbe numbers were about a quarter too high, and absorption near the edge was often only half the measured."}, "notes": ["The onsets share the error of HSE06's gap. In our tests on 150 semiconductors to which it gave 1 to 4 eV, HSE06 missed the measured gap by 0.3 eV on average, and was up to about 1 eV too narrow in ionic ones.", "Coordinates of k are in the reciprocal axes of the conventional cell.", "The remaining notes are on the crystal's structure and ground state.", "The gap in r²SCAN is typically 20 to 30% too narrow, by our tests."], "structure": {"cell": {"a": 14.943, "b": 6.846, "c": 11.811, "beta": 123.06}, "sites": [["K", "8f", 0.1012, 0.2307, 0.0228], ["B", "8f", 0.1164, 0.2756, 0.3512], ["S", "4e", 0, 0.4552, 0.25], ["S", "8f", 0.0773, 0.02, 0.2704], ["S", "8f", 0.1368, 0.2943, 0.5253], ["S", "8f", 0.2305, 0.3769, 0.3408]], "relaxed_in": "r²SCAN", "starting_structure": "a measured one from the Crystallography Open Database"}, "values": {"refractive_index_at_long_wavelengths": 2.04, "electronic_permittivity": 4.17, "refractive_index_at_589_nm": 2.11, "refractive_index_at_589_nm_by_polarisation": {"at 12° from c": 1.99, "along b": 1.99, "at 45° from a": 2.33}, "birefringence_at_long_wavelengths": 0.296, "birefringence_at_589_nm": 0.341, "abbe_number": 22, "onset_of_direct_absorption_at_1_per_μm_eV": 3.96, "onset_above_band_gap_eV": 0.23, "onset_of_direct_absorption_at_10_per_μm_eV": 4.41, "direct_absorption_at_589_nm_per_μm": 0, "efficiency_of_an_ideal_solar_cell_0.5_μm_thick_by_direct_absorption_percent": 0.1}, "ground_state": {"method": "r²SCAN", "program": "dft", "energy_above_hull_meV_per_atom": 0, "magnetic_order": "none"}, "notes_on_the_results": {"notes": ["Every transition is moved up by 0.82 eV, which makes the least direct gap 3.84 eV, as in HSE06. The band gap in HSE06 is 3.73 eV, and without phonons nothing is absorbed between the two.", "The transition across r²SCAN's least direct gap, at a point near k = (1, 0.18, 0), is weak: its Kane energy 2|p|²/m is 0.04 eV, as a mean over polarisations. The first transition at that point whose mean Kane energy is 1 eV or more lies 0.92 eV higher.", "Some polarisation reaches 1 per μm at 3.89 eV, and at 3.98 eV all of them do, a spread of 0.09 eV. The first polarisation lies at 3° from a and the last along b, 90° apart.", "Up to 11 eV, the mean ε₂, smoothed, has peaks of 3.4 at 4.7 eV, 5.5 at 6.6 eV and 6.6 at 8.0 eV."]}, "run_times": {"this_property": ["HSE06 single point with band energies (22 atoms, 24 k-points, bands at 7 k-points): 48 s on 32 vCPUs (Intel Xeon).", "r²SCAN single point with independent-particle optics, 2 runs (22 atoms, 32 k-points): 26 s (1 k-point for the optics, 43 empty bands) and 16 min (94 empty bands) on 4 vCPUs (AMD EPYC).", "Together these used 93 vCPU-minutes."]}}